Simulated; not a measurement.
{"formula": "Cu2MgSiS4", "space_group": "Pmn2_1", "property": "orbital make-up of the electronic states", "method": {"name": "r²SCAN, with Löwdin's projections of the states", "program": "our DFT code", "known_error": "In our tests on 61 crystals, our DFT code and VASP agreed within 0.05 eV on a centre and 1 point on a share nine times in ten, but another choice of orbitals often changes a share by 10 to 60% of itself, and typically moves a centre by 0.1 eV, or by 0.3 for an early metal's d and 0.7 for a metal's p."}, "notes": ["Our DFT code projects the states on free atoms' orbitals, made orthogonal by Löwdin's method, and our own script averages over energy, so counts and shares are approximate.", "A shell's centre is the mean energy of the middle 80% of its filled states, over all its element's atoms, and its marks are the means around their 10% and 90% points. Its count includes its share of the bonds, so a formally empty shell has one too.", "Energies are from the valence-band top, and states are counted down to −12 eV, or −17 for Si 3p and S 3p. A shell may have gaps between its marks, so its centre is a mean and needn't be a level. Weight in a distant band can pull a mark far out, and the centre too.", "The shares of the highest filled and the lowest empty state are means over any states that are degenerate with them. Those within 0.3 eV can differ, since a flatter band nearby can outweigh that state.", "The remaining notes are on the crystal's structure and ground state.", "r²SCAN puts Cu's and Ag's filled d levels too high, so such a compound's gap is typically 0.6 to 1.1 eV too narrow, and can close."], "caution": "Some of these results are doubtful; see the notes after them.", "structure": {"cell": {"a": 7.543, "b": 6.405, "c": 6.17}, "sites": [["Cu", "4b", 0.2479, 0.1767, 0], ["Mg", "2a", 0, 0.3438, 0.4894], ["Si", "2a", 0, 0.6782, 0.9919], ["S", "2a", 0, 0.3589, 0.8887], ["S", "2a", 0, 0.6953, 0.3389], ["S", "4b", 0.2284, 0.8381, 0.8691]], "relaxed_in": "r²SCAN", "starting_structure": "a measured one from the Crystallography Open Database"}, "values": {"filled_shells": {"Cu 3d": {"electrons_per_atom": 9.8, "centre_eV": -1.66, "lower_mark_eV": -3.8, "upper_mark_eV": -0.6}, "Si 3p": {"electrons_per_atom": 2.2, "centre_eV": null, "lower_mark_eV": null, "upper_mark_eV": -3.0}, "S 3p": {"electrons_per_atom": 4.9, "centre_eV": -4.16, "lower_mark_eV": -6.5, "upper_mark_eV": -1.2}}, "shares_within_0.3_eV_of_the_valence_band_top_percent": {"Cu 3d": 56, "S 3p": 40, "Si 3p": 1, "the rest": 3}, "shares_within_0.3_eV_of_the_conduction_band_bottom_percent": {"S 3p": 23, "Si 3p": 9, "Cu 3d": 4, "the rest": 64}, "shares_of_the_highest_filled_state_percent": {"Cu 3d": 54, "S 3p": 44, "the rest": 2}, "shares_of_the_lowest_empty_state_percent": {"S 3p": 7, "Si 3p": 1, "Cu 3d": 1, "the rest": 90}}, "ground_state": {"method": "r²SCAN", "program": "our DFT code", "energy_above_hull_meV_per_atom": 2, "magnetic_order": "none"}, "notes_on_the_results": {"notes": ["Part of Si 3p lies far down, among the s bands, which pull its lower mark down to −14.0 eV, and can pull its centre too, which comes out at −7.98 eV, so neither is given as a value.", "The rest of the states lies in shells that aren't named, such as most elements' outer s, or in no orbital, as between the atoms. At the conduction-band bottom it is so large that the named shells are a poor description. Most metals' empty p shells aren't projected on, so their neighbours' counts and shares take in part of that weight."]}, "run_times": {"this_property": ["Our DFT code, r²SCAN single point with density of states (16 atoms, 4×4×4 k-mesh, 648-point k-mesh for the density of states): 59 s on 16 vCPUs (Intel Xeon)."]}}